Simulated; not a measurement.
{"formula": "Rb2SrSnO4", "space_group": "I-4", "property": "Bader charges", "method": {"name": "r²SCAN, with Bader's analysis of the density", "program": "our DFT code", "known_error": "In our tests on over 100 crystals, our DFT code's and VASP's mean charges of an element differed by 0.01 e in the median, and by about 0.3 e at most, in perchlorates, where our DFT code's match a calculation with all the electrons."}, "notes": ["A Bader charge is not an oxidation state: in a salt it's usually smaller, and in an alloy it also counts how the atoms share the space.", "Our own script averages the atoms' charges, and gives any maximum of the density on a bond between two like atoms of a non-metal or metalloid to those atoms.", "The values leave out spin–orbit coupling.", "The remaining notes are on the crystal's structure and ground state.", "The gap in r²SCAN is typically 20 to 30% too narrow, by our tests."], "values": {"mean_charges_e": {"Rb": 0.84, "Sr": 1.58, "Sn": 2.3, "O": -1.39}, "mean_basin_volumes_Å3": {"Rb": 27.7, "Sr": 19.8, "Sn": 14.8, "O": 20.7}}, "structure": {"cell": {"a": 6.339, "c": 8.61}, "sites": [["Rb", "2a", 0, 0, 0], ["Rb", "2c", 0, 0.5, 0.25], ["Sr", "2b", 0, 0, 0.5], ["Sn", "2d", 0, 0.5, 0.75], ["O", "8g", 0.1595, 0.2869, 0.6325]], "relaxed_in": "r²SCAN", "starting_structure": "a calculated one from the Alexandria database"}, "ground_state": {"method": "r²SCAN", "program": "our DFT code", "energy_above_hull_meV_per_atom": 68, "magnetic_order": "none"}, "run_times": {"this_property": ["Our DFT code, r²SCAN single point with Bader charges (8 atoms, 6×6×6 k-mesh): 19 s on 4 vCPUs (Intel Xeon)."]}}